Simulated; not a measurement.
{"formula": "Sr6Se5S", "space_group": "C2/m", "property": "surface energy and band edges", "of": {"face": "(0 1 0)", "termination": "Sr2Se2, with Sr2SeS at 2.18 Å beneath it as cut"}, "method": {"name": "r²SCAN+rVV10 on a slab, with HSE06 for the band edges that are marked so", "program": "dft", "known_error": "In our tests on ten faces, ionisation energies were on average 0.4 eV off in HSE06 and 0.8 in r²SCAN, and up to 1.1 and 1.7 too low (MgO), and seven faces' affinities 0.3 and 0.4 eV off on average, and up to 0.9 and 1.2; the surface energy is untested."}, "notes": ["The band edges are the crystal's own, and leave out the face's states in the gap.", "The cut breaks 14.7 Sr–Se (3.11 to 3.14 Å) bonds per nm², for the two new faces together.", "The slab is bare and stoichiometric. A learned potential (PET-OMat) chose its cut and starting positions, from which r²SCAN+rVV10 relaxed it, with its middle held. A reconstruction may have been missed.", "The remaining notes are on the crystal's structure and ground state.", "The gap in r²SCAN+rVV10 is typically 20 to 30% too narrow, by our tests."], "values": {"surface_energy_J_per_m2": 0.92, "ionisation_energy_eV": 4.99, "electron_affinity_eV": 2.37, "ionisation_energy_hse06_eV": 5.27, "electron_affinity_hse06_eV": 2.16, "gap_at_face_eV": 1.99, "filled_surface_states_above_valence_top_eV": 0.63, "tensile_surface_stress_averaged_over_directions_N_per_m": 0.6, "outer_atoms_move_out_from_slab_middle_A": {"Sr": -0.16, "Se": 0.0}}, "structure": {"cell": {"a": 7.6, "b": 13.162, "c": 7.598, "beta": 109.48}, "sites": [["Sr", "4i", 0.2546, 0, 0.7468], ["Sr", "8j", 0.2464, 0.3361, 0.7473], ["Se", "2a", 0, 0, 0], ["Se", "4g", 0, 0.3324, 0], ["Se", "4h", 0, 0.1666, 0.5], ["S", "2d", 0, 0.5, 0.5]], "relaxed_in": "r²SCAN+rVV10", "starting_structure": "a calculated one from the Alexandria database", "slab": {"atoms": 36, "thickness_A": 19.7, "surface_cell": {"a": 7.6, "b": 7.6, "gamma": 70.5}}}, "ground_state": {"method": "r²SCAN+rVV10", "program": "dft", "energy_above_hull_meV_per_atom": 4, "magnetic_order": "none"}, "run_times": {"this_property": ["The learned potential PET-OMat, first guess at the structure, which DFT may not use (12 atoms): 10 s on 4 vCPUs (AMD EPYC).", "The learned potential PET-OMat, screening and relaxations of candidate slabs, 3 runs (at most 128 atoms): from 28 s (1 face) to 4.5 min (17 faces) on 16 vCPUs (AMD EPYC), summing to 5.7 min.", "r²SCAN+rVV10 relaxation in a fixed cell, 6 runs (cell with vacuum, 4 steps): from 20 s (24 atoms, 9 k-points) to 58 s (72 atoms, 4 k-points) on 16 vCPUs (AMD EPYC), summing to 3.9 min.", "r²SCAN+rVV10 single point, 8 runs (cell with vacuum): from 13 s (24 atoms, 9 k-points) to 63 s (72 atoms, 6 k-points) on 16 vCPUs (AMD EPYC), summing to 4.0 min.", "r²SCAN+rVV10 single point, 4 runs: from 14 s (12 atoms, 48 k-points) to 23 s (24 atoms, 4 k-points, cell with vacuum) on 4 vCPUs (AMD EPYC), summing to 72 s.", "r²SCAN+rVV10 single point with band energies, 3 runs (cell with vacuum): from 43 s (36 atoms, 9 k-points, bands at 20 k-points) to 2.5 min (72 atoms, 6 k-points, bands at 14 k-points) on 16 vCPUs (AMD EPYC), summing to 5.3 min.", "r²SCAN+rVV10 single point with band energies (12 atoms, 3×3×3 k-mesh, bands at 1 k-point): 11 s on 4 vCPUs (AMD EPYC).", "HSE06 single point with band energies, 2 runs (12 atoms, 3×3×3 k-mesh): 26 s (bands at 3 k-points) and 29 s (bands at 1 k-point) on 16 vCPUs (AMD EPYC).", "HSE06 single point, 3 runs (cell with vacuum): from 31 s (24 atoms, 4 k-points) to 67 s (48 atoms, 2 k-points) on 16 vCPUs (AMD EPYC), summing to 2.8 min.", "Together these used 6.1 vCPU-hours.", "These runs were for 3 cuts of its faces together."]}}